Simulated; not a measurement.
{"material": "amorphous Ge₁₂Te₄₉Se₃₉", "family": "infrared chalcogenide glasses", "design": {"base": "Te", "second": "Ge", "second_percent": 12, "third": "Se", "third_percent": 39, "fourth": null, "fourth_percent": 0}, "nominal_atomic_percent": {"Ge": 12.0, "Se": 39.0, "Te": 49.0}, "method": "One cell of this glass, which learned potentials quenched from the melt and DFT then relaxed. One cell's values scatter about the glass's. The melts were cooled under a load, which was chosen to bring six trial glasses near their measured densities. So fast a quench leaves more disorder than a real glass has, and the composition may really crystallise or unmix. VASP then calculated the cells in r²SCAN+rVV10 at one k-point, without spin. A cell counts as relaxed if no force is over 0.15 eV/Å. A learned potential proposes how the ions follow a strain or a field, and directions in which it slides are pinned. That can leave one cell's modulus a fifth too high. The moduli are Voigt's averages, an upper bound. Neighbours are counted within 0.4 Å of the sum of their covalent radii but not across four-membered rings, and their means are over the atoms. The mean bond length averages each kind of bond's median. The formation energy is from the elements' crystals and molecules, whose runs had their own cutoff and k-meshes, with no correction. The electrons' responses are plain r²SCAN's. The spectrum is of independent electrons on a finer mesh, with the empty bands raised by HSE06's shift. Tauc's line is fitted where α is 100,000 to 400,000 per cm. The index is at 1550 nm, from that spectrum alone. The index leaves out the defects' absorption, below the Tauc gap or under 0.25 eV in r²SCAN. A nearly gapless cell's index can be a fifth from the others'.", "check_against_measurements": {"summary": "Against measurements on chalcogenide films and glasses, this method's mean error, and its root-mean-square error in a change, were: density 3% low and 4% (32 cases, and 1 with no value); Young's modulus 14% low and 20% (32 cases); index 7% high and 11% (18 cases); dielectric constant κ 4% high and 24% (8 cases, and 2 with no value); Tauc gap 22% low and 29% (27 cases). Over amorphous materials of all sorts, they were 1% high and 2% for 50 bond lengths, and 1% high and 13% for 53 coordination numbers. Between like materials the Tauc gap did no better than predicting no change. There were too few cases to judge dielectric constant κ. No formation energy or thermal conductivity was compared.", "properties": {"density": {"bar": "met", "least_change_taken_as_resolved": "10%"}, "Young's modulus": {"bar": "missed, with an error in a change of 20%, against a bar of 13% and 44% for predicting no change", "least_change_taken_as_resolved": "22%"}, "refractive index": {"bar": "missed, with an error in a change of 11%, against a bar of 3.5% and 22% for predicting no change", "least_change_taken_as_resolved": "13%"}, "mean bond length": {"bar": "missed, with an error in a change of 2.7% among films, against a bar of 2% and 22% for predicting no change", "least_change_taken_as_resolved": "4%"}, "mean coordination number": {"bar": "missed, with an error in a change of 13% (15% among films), against a bar of 10% and 69% for predicting no change", "least_change_taken_as_resolved": "17%"}}, "failed": {"Tauc gap, between like materials": "an error in a change of 29%, against a bar of 9% and 24% for predicting no change"}}, "atoms_in_the_cell": {"Ge": 12, "Se": 39, "Te": 49}, "density_g_per_cm3": 5.047, "youngs_modulus_gpa": 20.086, "mean_coordination": 2.34, "mean_bond_length_angstrom": 2.585, "formation_energy_ev_per_atom": -0.003, "static_dielectric_constant": 23.316, "refractive_index": 3.675, "tauc_gap_ev": 0.869, "bulk_modulus_gpa": 14.305, "shear_modulus_gpa": 7.933, "electronic_dielectric_constant": 12.152, "hse06_gap_between_levels_at_gamma_ev": 0.777, "failures": [], "structure_from_the_learned_potential": {"cubic_cell_side_angstrom": 14.822, "positions_angstrom": {"Ge": [[10.278, 13.964, 0.243], [12.584, 0.672, 2.44], [3.435, 9.894, 2.626], [7.389, 12.619, 1.831], [9.508, 12.817, 8.692], [11.205, 2.579, 14.373], [0.137, 7.032, 10.548], [12.735, 10.923, 4.059], [11.333, 13.752, 5.812], [14.128, 9.802, 12.38], [1.525, 11.43, 4.553], [6.508, 10.34, 4.607]], "Se": [[14.565, 1.896, 6.539], [5.368, 12.42, 0.615], [9.471, 14.548, 7.055], [0.423, 10.718, 10.461], [4.831, 10.642, 6.218], [1.28, 5.404, 0.532], [12.157, 9.659, 2.12], [10.624, 11.917, 4.552], [9.079, 10.998, 1.388], [1.902, 9.101, 4.285], [6.188, 14.307, 8.552], [5.689, 9.12, 2.745], [11.971, 0.941, 4.745], [14.421, 12.523, 3.635], [3.17, 12.218, 3.008], [14.568, 8.821, 9.049], [2.882, 8.878, 0.578], [10.938, 2.301, 1.88], [7.993, 5.95, 1.984], [12.256, 13.395, 1.412], [10.988, 0.513, 13.225], [7.056, 12.626, 4.187], [13.06, 5.537, 10.926], [9.571, 4.152, 13.592], [14.358, 6.714, 3.823], [2.067, 5.891, 9.845], [0.426, 7.733, 12.778], [13.071, 13.326, 7.353], [14.602, 11.093, 14.307], [2.526, 4.091, 3.564], [8.302, 8.775, 4.855], [13.243, 3.662, 13.833], [1.652, 11.838, 6.899], [7.831, 11.207, 8.254], [9.567, 11.907, 14.079], [8.442, 14.758, 1.522], [13.598, 9.694, 5.879], [0.003, 1.281, 2.148], [5.677, 0.126, 12.55]], "Te": [[10.333, 6.633, 2.933], [6.074, 5.986, 5.354], [11.824, 11.572, 8.691], [4.275, 10.591, 9.638], [7.251, 3.056, 13.96], [4.425, 14.19, 10.642], [6.992, 1.858, 8.662], [5.093, 0.604, 2.825], [8.672, 13.515, 11.058], [14.659, 2.398, 10.616], [10.885, 7.758, 13.583], [11.639, 9.55, 11.598], [7.478, 3.451, 2.209], [3.03, 6.442, 2.009], [7.524, 3.419, 5.145], [6.261, 11.307, 13.169], [11.761, 2.025, 10.26], [8.169, 10.196, 10.684], [1.964, 5.401, 5.661], [14.557, 9.232, 1.253], [0.65, 14.739, 14.703], [11.911, 7.698, 5.709], [3.126, 13.927, 6.837], [11.485, 6.032, 9.013], [10.41, 4.877, 5.027], [5.051, 1.939, 5.21], [0.761, 3.753, 8.035], [7.687, 5.775, 8.24], [8.759, 1.485, 10.845], [12.372, 5.538, 0.64], [2.128, 1.957, 13.732], [6.453, 7.0, 12.344], [1.515, 13.236, 12.015], [4.346, 4.866, 7.185], [5.548, 5.343, 14.41], [9.108, 6.043, 10.603], [3.207, 1.808, 9.7], [9.755, 9.018, 6.98], [4.305, 8.155, 6.762], [8.183, 8.704, 13.7], [3.36, 5.285, 12.152], [14.422, 4.688, 2.475], [0.291, 14.558, 9.941], [11.435, 3.355, 7.922], [1.63, 0.773, 5.233], [3.838, 10.242, 12.296], [5.094, 3.558, 10.597], [6.015, 8.275, 9.012], [4.167, 2.498, 0.88]]}}, "structure_relaxed_by_dft": {"cubic_cell_side_angstrom": 14.974, "positions_angstrom": {"Ge": [[10.322, 14.174, 0.189], [12.513, 0.734, 2.542], [3.605, 10.05, 2.861], [7.506, 12.7, 1.727], [9.689, 12.887, 8.742], [10.99, 2.77, 14.71], [0.519, 7.413, 10.673], [12.933, 10.856, 4.277], [11.537, 13.866, 5.9], [14.444, 10.025, 12.696], [1.52, 11.44, 4.672], [6.766, 10.493, 4.642]], "Se": [[0.001, 2.19, 6.692], [5.435, 12.337, 0.591], [9.601, 14.605, 7.111], [0.345, 11.225, 10.798], [5.129, 10.846, 6.292], [1.511, 5.672, 0.45], [12.198, 9.625, 2.335], [10.842, 11.958, 4.735], [9.209, 11.109, 1.222], [2.062, 9.126, 4.404], [6.345, 14.383, 8.593], [5.837, 9.227, 2.862], [12.217, 0.948, 4.91], [14.606, 12.404, 3.59], [3.252, 12.359, 3.262], [14.791, 9.114, 9.235], [2.877, 9.282, 0.721], [10.873, 2.399, 2.071], [7.464, 6.1, 2.211], [12.135, 13.575, 1.594], [11.129, 0.705, 13.497], [7.211, 12.782, 4.083], [13.769, 5.83, 10.987], [9.12, 4.043, 13.957], [14.447, 6.875, 3.762], [2.523, 6.458, 9.801], [1.077, 8.21, 12.853], [13.232, 13.495, 7.499], [14.673, 11.159, 14.753], [2.37, 4.287, 4.092], [8.612, 8.98, 4.835], [12.945, 3.851, 13.924], [1.602, 11.889, 7.012], [7.986, 11.192, 8.441], [9.815, 12.089, 14.101], [8.353, 14.893, 1.316], [13.839, 9.583, 5.99], [14.737, 1.293, 2.054], [5.407, 14.784, 12.544]], "Te": [[10.018, 6.035, 2.115], [6.366, 5.937, 5.391], [11.972, 11.643, 8.691], [3.901, 10.424, 9.957], [7.435, 2.289, 13.086], [4.381, 14.205, 10.413], [7.126, 1.776, 8.809], [4.975, 0.776, 2.92], [8.977, 13.451, 11.205], [14.94, 2.355, 10.945], [11.054, 7.926, 14.011], [12.065, 9.326, 11.85], [6.812, 3.626, 2.13], [3.666, 6.81, 0.966], [7.548, 3.393, 4.988], [6.29, 11.382, 13.25], [12.128, 2.668, 10.294], [8.567, 10.484, 10.841], [1.949, 5.79, 5.995], [14.509, 9.12, 1.45], [0.139, 14.862, 14.725], [11.847, 7.426, 5.62], [3.085, 13.955, 6.921], [12.823, 6.568, 8.619], [10.537, 5.044, 4.634], [5.04, 2.091, 5.384], [1.215, 4.011, 8.069], [7.869, 6.187, 8.287], [9.064, 1.516, 10.846], [13.042, 6.245, 14.896], [1.413, 1.996, 13.602], [6.727, 6.835, 12.581], [1.33, 13.474, 12.225], [5.343, 4.785, 7.75], [5.033, 3.783, 14.68], [8.838, 6.049, 10.923], [3.158, 1.655, 9.28], [9.838, 8.708, 7.112], [4.56, 8.423, 6.901], [7.585, 8.881, 14.165], [2.999, 5.099, 11.993], [0.095, 4.843, 2.596], [14.425, 14.628, 10.589], [12.163, 3.895, 7.873], [1.733, 0.829, 5.379], [3.789, 10.073, 12.639], [4.765, 3.347, 10.763], [5.874, 8.484, 9.336], [3.293, 2.277, 1.242]]}}, "run_times": ["melt and quench on a learned NEP in LAMMPS, and an anneal on PET-MAD-S 1.6, 6 runs (100 atoms): 1,088 to 1,169 s each on 4 vCPUs (AMD EPYC).", "r²SCAN+rVV10 relaxation in VASP, 6 runs (100 atoms): 899 to 3,260 s each on 16 vCPUs (AMD EPYC, Intel Xeon).", "r²SCAN response to a field in VASP, 4 runs (100 atoms): 3,242 to 14,301 s each on 16 vCPUs (AMD EPYC, Intel Xeon).", "r²SCAN+rVV10 force constants in VASP, 4 runs (100 atoms): 783 to 1,139 s each on 16 vCPUs (AMD EPYC).", "r²SCAN+rVV10 elastic constants in VASP, 6 runs (100 atoms): 973 to 3,194 s each on 16 vCPUs (AMD EPYC, Intel Xeon).", "HSE06 levels in VASP, 4 runs (100 atoms): 242 to 347 s each on 16 vCPUs (AMD EPYC).", "r²SCAN optical spectrum in VASP, 4 runs (100 atoms): 476 to 950 s each on 16 vCPUs (AMD EPYC, Intel Xeon)."]}